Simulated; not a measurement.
{"formula": "LaInO3", "space_group": "Pnma", "property": "point defect", "of": {"defect": "Mg on La's site"}, "method": {"name": "HSE06 supercell at one k-point, with the atoms held where r²SCAN left them after a search in PBEsol, and corrected for its size", "program": "VASP 6.6.1, with our DFT code for the band gap and the permittivities, and pydefect 0.10.1 for the correction", "known_error": "Only two deep acceptors' levels were checked, which were 0.06 and 0.13 eV deeper than measured; it binds localised holes less deeply than our study in r²SCAN, by up to 2 eV in the widest gaps."}, "notes": ["Charges from +1 to −1 were calculated, in a supercell of 80 atoms whose images lie 11.5 Å apart. There, at one mean-value k-point, away from Γ, VASP relaxed eight defect structures with PBEsol, and then, with r²SCAN, the best at each charge that the defect held. A relaxation stops, often at its first step in the second functional, once it is predicted to gain under 4 meV more in the first or 8 meV in the second, and that gain is counted. One that runs out of steps may have up to 50 meV left. The size correction (after Kumagai and Oba) uses a static permittivity of 22 to 28 by axis.", "The remaining notes are on the crystal's structure and ground state.", "The gap in r²SCAN is typically 20 to 30% too narrow, by our tests."], "caution": "Some of these results are doubtful; see the notes after them.", "structure": {"cell": {"a": 5.95, "b": 8.251, "c": 5.735}, "sites": [["La", "4c", 0.0533, 0.25, 0.4845], ["In", "4a", 0, 0, 0], ["O", "4c", 0.4552, 0.25, 0.6129], ["O", "8d", 0.1983, 0.5597, 0.696]], "relaxed_in": "r²SCAN", "starting_structure": "a measured one from the Crystallography Open Database"}, "values": {"host_band_gap_eV": 4.3, "stable_charges": null, "transition_levels": [{"charges": "+1/-1", "above_valence_band_eV": null, "below_conduction_band_eV": null}]}, "ground_state": {"method": "r²SCAN", "program": "our DFT code", "energy_above_hull_meV_per_atom": 0, "magnetic_order": "none"}, "notes_on_the_results": {"notes": ["VASP then ran HSE06 on three of the defect's structures and on the perfect cell, with the atoms held. Those are the states that were stable in r²SCAN or might become so, and the hybrid hasn't tested any other charge. The valence-band top is the perfect cell's highest level, moved by r²SCAN's step from its k-point to the true top, and the gap of 4.3 eV is HSE06's by our DFT code.", "As the Fermi level rises through the gap, the defect's charge seems to go from +1 to −1. (+1/−1) isn't settled: at a charge of 0, the study in r²SCAN, with self-interaction taken out, traps its hole, and the hybrid binds it less than that study does, and by under 0.6 eV if at all, on a structure from that study. Whatever that state's energy, the charges +1 and −1 cross 0.71 eV above the valence-band top and 3.59 eV below the conduction-band bottom, so the acceptor level is at least that deep. The charge of +1 may not be stable at all, since the state at a charge of 0 may lie lower.", "Counting from the valence-band top, the study from r²SCAN's energies, in the same gap, has (+1/0) unsettled at 0.46 eV; (0/−1) at 0.77 eV. That study's energy at a charge of 0 isn't plain r²SCAN's, whose self-interaction tends to spread a carrier. The trapped hole's energy is taken from its orbital, as calculated in the same structure without that carrier.", "At a charge of −1, it has 4 O at 2.02 to 2.32 Å, where La had 6 O at 2.38 to 2.72 Å (of which 2 O are now 3.37 Å away), and lies 0.4 Å off the site. At a charge of +1, it has 6 O at 2.10 to 2.28 Å, where La had 6 O at 2.38 to 2.72 Å, and lies 0.5 Å off the site, and 2 O atoms have moved 0.8 to 1.0 Å towards the defect's site.", "At a charge of +1, HSE06 leaves a force of 1.2 eV/Å, net of any in the perfect cell, on an atom, so that state might gain up to some tenths of an eV by relaxing. With self-interaction taken out, the study in r²SCAN traps a hole 0.77 eV from the valence-band top, at a charge of 0. Methods can differ by half an eV or more on such a carrier, even on one structure.", "These further numbers aren't settled. A state at a charge of 0 isn't counted, since a carrier is bound less than in r²SCAN with its self-interaction taken out. If it is counted, then by HSE06's own states, at +1, 0 and −1, the metastable (0/−1) lies 0.46 eV above the valence-band top.", "Places off the site weren't searched at a charge of −1, and so small an ion may lie lower at one. This Mg has no valence electron left to give once the defect's charge is −1, so at +1 the further holes are on the host's atoms, some of which may have formed a new bond. Only the nearest neighbours are listed, so longer bonds may be left out.", "HSE06 often makes so wide a gap too narrow, by a few tenths of an eV or, in the widest, by over 2 eV, so levels may lie further from one edge or both than is given, and one just inside the true gap may be missed.", "The remaining notes are on the crystal's structure and ground state.", "Only estimates put some other structures of this formula higher, so one may still be lower. They rest partly on a stored DFT result in our DFT code's r²SCAN, and partly on structures that a learned potential relaxed, and DFT didn't."]}, "run_times": {"this_property": ["Our DFT code, r²SCAN single point (20 atoms, 36 k-points): 11 s on 4 vCPUs (Intel Xeon 6975P-C).", "Our DFT code, HSE06 single point with band energies (20 atoms, 24 k-points, bands at 2 k-points): 52 s on 16 vCPUs (AMD EPYC).", "Our DFT code, r²SCAN single point with band energies (20 atoms, 64 k-points, bands at 4 k-points): 9 s on 4 vCPUs (AMD EPYC 9R45).", "Our DFT code, r²SCAN DFPT Γ-point phonons, permittivity and Born charges with their ground state (20 atoms, 36 k-points, further k-points of its own for the field's response): 1.9 min on 4 vCPUs (AMD EPYC 9R45).", "pydefect, finite-size charge corrections, 19 runs: 2 to 3 s each on 4 vCPUs (AMD EPYC), summing to 45 s.", "Its runs, timed or not, include those on the perfect crystal, and the semilocal search for the defect's structures."]}}